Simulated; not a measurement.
{"formula": "BaAgInBi2", "space_group": "I-4m2", "property": "orbital make-up of the electronic states", "method": {"name": "r²SCAN+rVV10, with Löwdin's projections of the states", "program": "our DFT code", "known_error": "In our tests on 61 crystals, our DFT code and VASP agreed within 0.05 eV on a centre and 1 point on a share nine times in ten, but another choice of orbitals often changes a share by 10 to 60% of itself, and typically moves a centre by 0.1 eV, or by 0.3 for an early metal's d and 0.7 for a metal's p."}, "notes": ["Our DFT code projects the states on free atoms' orbitals, made orthogonal by Löwdin's method, and our own script averages over energy, so counts and shares are approximate.", "A shell's centre is the mean energy of the middle 80% of its filled states, over all its element's atoms, and its marks are the means around their 10% and 90% points. Its count includes its share of the bonds, so a formally empty shell has one too.", "Energies are from the Fermi level, and states are counted down to −12 eV, or −17 for Ba 5p, In 5s, In 5p, Bi 6s and Bi 6p. A shell may have gaps between its marks, so its centre is a mean and needn't be a level. Weight in a distant band can pull a mark far out, and the centre too.", "Densities of states are of both spins, and are converged to about 5%, except beside narrow peaks and in dips. Those at the Fermi level are averaged over about 0.1 eV, so beside a steep edge they take in its tail.", "The rest of the states lies in shells that aren't named, such as most elements' outer s, or in no orbital, as between the atoms. Most metals' empty p shells aren't projected on, so their neighbours' counts and shares take in part of that weight.", "The empty d shell of Ba is projected on for the shares, and not for the counts.", "The d shell of Ba is wide enough to take in part of the neighbours' states, so its weight at the Fermi level can be too high.", "These states are calculated without spin–orbit coupling, which would split Ba 5p, Bi 6p and In 5p."], "values": {"filled_shells": {"Ba 5p": {"electrons_per_atom": 6.0, "centre_eV": -14.61, "lower_mark_eV": -14.8, "upper_mark_eV": -14.3}, "Ag 4d": {"electrons_per_atom": 9.9, "centre_eV": -4.9, "lower_mark_eV": -5.3, "upper_mark_eV": -4.0}, "In 5s": {"electrons_per_atom": 1.2, "centre_eV": -5.95, "lower_mark_eV": -9.8, "upper_mark_eV": -2.5}, "In 5p": {"electrons_per_atom": 2.0, "centre_eV": null, "lower_mark_eV": null, "upper_mark_eV": -1.3}, "Bi 6s": {"electrons_per_atom": 1.8, "centre_eV": -11.11, "lower_mark_eV": -11.9, "upper_mark_eV": -6.7}, "Bi 6p": {"electrons_per_atom": 4.0, "centre_eV": -2.68, "lower_mark_eV": -5.7, "upper_mark_eV": -0.8}}, "states_at_the_fermi_level_per_eV_per_atom": 0.088, "mean_states_per_eV_per_atom_in_ranges_from_the_fermi_level": {"−1.5 to 0 eV": 0.37, "−0.3 to 0 eV": 0.16, "0 to 0.3 eV": 0.11, "0 to 1.5 eV": 0.49}, "shares_at_the_fermi_level_percent": {"Bi 6p": 37, "Ba 5d": 25, "In 5s": 11, "In 5p": 9, "Bi 6s": 4, "Ag 4d": 2, "the rest": 11}, "states_at_the_fermi_level_per_eV_per_atom_of_its_element": {"Ba 5d": 0.11, "Ag 4d": 0.009, "In 5s": 0.048, "In 5p": 0.04, "Bi 6s": 0.009, "Bi 6p": 0.082}}, "structure": {"cell": {"a": 4.62, "c": 14.67}, "sites": [["Ba", "2a", 0, 0, 0], ["Ag", "2c", 0, 0.5, 0.25], ["In", "2d", 0, 0.5, 0.75], ["Bi", "4e", 0, 0, 0.3808]], "relaxed_in": "r²SCAN+rVV10", "starting_structure": "a calculated one from the Alexandria database"}, "ground_state": {"method": "r²SCAN+rVV10", "program": "our DFT code", "energy_above_hull_meV_per_atom": 65, "magnetic_order": "none"}, "notes_on_the_results": {"notes": ["Part of In 5p lies far down, among the s bands, which pull its lower mark down to −11.3 eV, and can pull its centre too, which comes out at −4.14 eV, so neither is given as a value.", "Within 1.5 eV of the Fermi level the density of states, per eV and atom and averaged over about 0.1 eV, is highest (0.65) at +1.15 eV. Within 1.5 eV of the Fermi level it is lowest (0.078) at +0.05 eV.", "The remaining notes are on the crystal's structure and ground state.", "Spin–orbit coupling takes the ground state's density of states at the Fermi level from 0.09 to 0.15 per eV per atom."]}, "run_times": {"this_property": ["Our DFT code, r²SCAN+rVV10 single point with density of states, 2 runs (5 atoms, 8×8×8 k-mesh, 15×15×15 k-mesh for the density of states): 25 to 28 s each on 16 vCPUs (AMD EPYC).", "Of these, the runs added for the analysis of the shells (methods run: r²SCAN+rVV10) used 6.7 vCPU-minutes.", "Of these, the runs added for the analysis of the Fermi level (methods run: r²SCAN+rVV10) used 7.5 vCPU-minutes.", "A calculation may also rest on runs that weren't added for it."]}}